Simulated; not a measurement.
{"formula": "Bi3AsO7", "space_group": "P-1", "property": "refractive index and optical absorption", "method": {"name": "r²SCAN by independent particles, moved to HSE06's gap, without excitons, local fields, phonons or spin–orbit coupling", "program": "dft", "known_error": "In our tests on 54 crystals with direct gaps over 1.2 eV, it missed the refractive index measured below the gap by 3% on average, while Abbe numbers were about a quarter too high, and absorption near the edge was often only half the measured."}, "notes": ["If p, d or f levels of Bi form a band edge, spin–orbit coupling mixes them, which can brighten a weak or forbidden transition, though not one that parity forbids, and can shrink the spread between polarisations.", "The onsets share the error of HSE06's gap. In our tests on 56 compounds of Tl, Pb or Bi, HSE06 without spin–orbit coupling missed the measured gap by 0.5 eV on average, and was usually too wide.", "Coordinates of k are in the reciprocal axes of the conventional cell.", "The remaining notes are on the crystal's structure and ground state.", "With spin–orbit coupling a gap in r²SCAN is usually too narrow, so it needn't be nearer the real one than the gap without."], "caution": "Some of these results are doubtful; see the notes after them.", "values": {"refractive_index_at_long_wavelengths": 2.29, "electronic_permittivity": 5.25, "refractive_index_at_589_nm": 2.38, "refractive_index_at_589_nm_by_polarisation": {"at 23° from a": 2.33, "at 43° from b": 2.37, "at 7° from c": 2.43}, "birefringence_at_long_wavelengths": 0.092, "birefringence_at_589_nm": 0.105, "abbe_number": 20, "onset_of_direct_absorption_at_1_per_μm_eV": 3.91, "onset_above_band_gap_eV": 0.47, "onset_of_direct_absorption_at_10_per_μm_eV": 4.09, "direct_absorption_at_589_nm_per_μm": 0, "efficiency_of_an_ideal_solar_cell_0.5_μm_thick_by_direct_absorption_percent": 0.4}, "structure": {"cell": {"a": 6.341, "b": 7.135, "c": 7.455, "alpha": 74.3, "beta": 89.22, "gamma": 74.87}, "sites": [["Bi", "2i", 0.2324, 0.5858, 0.3506], ["Bi", "2i", 0.2637, 0.5101, 0.8703], ["Bi", "2i", 0.4877, 0.01, 0.2531], ["As", "1a", 0, 0, 0], ["As", "1b", 0, 0, 0.5], ["O", "2i", 0.0851, 0.9411, 0.2659], ["O", "2i", 0.1197, 0.7328, 0.6042], ["O", "2i", 0.1468, 0.737, 0.0314], ["O", "2i", 0.2487, 0.0744, 0.9451], ["O", "2i", 0.2632, 0.0522, 0.518], ["O", "2i", 0.455, 0.3774, 0.1733], ["O", "2i", 0.4675, 0.339, 0.6548]], "relaxed_in": "r²SCAN", "starting_structure": "a guess, made by putting other elements into another crystal's structure, and relaxing or resizing it with learned potentials"}, "ground_state": {"method": "r²SCAN", "program": "dft", "energy_above_hull_meV_per_atom": 63, "magnetic_order": "none"}, "notes_on_the_results": {"notes": ["Every transition is moved up by 0.74 eV, which makes the least direct gap 3.55 eV, as in HSE06. The band gap in HSE06 is 3.43 eV, and without phonons nothing is absorbed between the two.", "The transition across r²SCAN's least direct gap, at a point near k = (0.23, 0.45, 0), is weak: its Kane energy 2|p|²/m is 0.15 eV, as a mean over polarisations. The first transition at that point whose mean Kane energy is 1 eV or more lies 1.58 eV higher.", "Direct absorption that is under 1 per μm, but can still matter in a thick piece, begins at the least direct gap of 3.55 eV.", "Some polarisation reaches 1 per μm at 3.61 eV, and at 3.99 eV all of them do, a spread of 0.37 eV. The first polarisation lies at 35° from b and the last at 25° from c, 86° apart.", "Up to 11 eV, the mean ε₂, smoothed by 0.1 eV, has peaks of 6.6 at 6.0 eV and 7.3 at 7.5 eV.", "Spin–orbit coupling, which is left out, narrows the least direct gap by 0.29 eV, and may move the onsets by as much.", "The remaining notes are on the crystal's structure and ground state.", "Without spin–orbit coupling, a wide gap in r²SCAN of an oxide of Bi is typically within about 10% of the measured edge of absorption."]}, "run_times": {"this_property": ["HSE06 single point with band energies (22 atoms, 36 k-points, bands at 9 k-points): 35 s on 16 vCPUs (AMD EPYC).", "r²SCAN single point with independent-particle optics (22 atoms, 60 k-points, 169 bands, k·p interpolation between the k-points): 37 s on 16 vCPUs (AMD EPYC).", "r²SCAN single point with independent-particle optics (22 atoms, 60 k-points, 1 k-point for the optics, 35 empty bands): 17 s on 16 vCPUs (AMD EPYC).", "Together these used 24 vCPU-minutes."]}}